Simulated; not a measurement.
{"formula": "YMgInS4", "space_group": "Imma", "property": "point defect", "of": {"defect": "In on Y's site"}, "method": {"name": "DD-RSH-CAM supercell at one k-point, with the atoms held where r²SCAN left them after a search in PBEsol, and corrected for its size", "program": "VASP 6.6.1, with our DFT code for the band gap and the permittivities, and pydefect 0.10.1 for the correction"}, "notes": ["Charges from +4 to −2 were calculated, in a supercell of 56 atoms whose images lie 11.0 Å apart. There, at one mean-value k-point, away from Γ, VASP relaxed 21 defect structures with PBEsol, and then, with r²SCAN, the best at each charge that the defect held. A relaxation stops, often at its first step in the second functional, once it is predicted to gain under 4 meV more in the first or 8 meV in the second, and that gain is counted. One that runs out of steps may have up to 50 meV left. The size correction (after Kumagai and Oba) uses a static permittivity of 12.4 to 12.7 by axis.", "VASP then ran DD-RSH-CAM on four of the defect's structures and on the perfect cell, with the atoms held. Those are the states that were stable in r²SCAN or might become so, and the hybrid hasn't tested any other charge. The valence-band top is the perfect cell's highest level, moved by r²SCAN's step from its k-point to the true top, and the gap of 2.2 eV is DD-RSH-CAM's by our DFT code. DD-RSH-CAM's share of exact exchange falls from 100% at short range to 18% at long range, which is the inverse of the crystal's electronic permittivity, and is half way between at 0.4 Å.", "An electron that might trap itself beside it wasn't sought. Only the nearest neighbours are listed, so longer bonds may be left out.", "The remaining notes are on the crystal's structure and ground state.", "The gap in r²SCAN is typically 20 to 30% too narrow, by our tests."], "structure": {"cell": {"a": 7.718, "b": 7.772, "c": 10.917}, "sites": [["Y", "4a", 0, 0, 0], ["Mg", "4c", 0.25, 0.25, 0.25], ["In", "4e", 0, 0.25, 0.6317], ["S", "8h", 0, 0.0213, 0.2485], ["S", "8i", 0.2446, 0.25, 0.0089]], "relaxed_in": "r²SCAN", "starting_structure": "a calculated one from the Alexandria database"}, "values": {"host_band_gap_eV": 2.22, "stable_charges": [3, 0], "transition_levels": [{"charges": "+3/0", "above_valence_band_eV": 0.39, "below_conduction_band_eV": 1.83}]}, "ground_state": {"method": "r²SCAN", "program": "our DFT code", "energy_above_hull_meV_per_atom": 28, "magnetic_order": "none"}, "notes_on_the_results": {"notes": ["As the Fermi level rises through the gap, the defect's charge goes from +3 to 0. (+3/0) lies 0.39 eV above the valence-band top and 1.83 eV below the conduction-band bottom. It takes more than one electron at once (negative U), and there the charge +2 lies 0.72 eV higher and +1 lies 0.23 eV higher. No negative state was found to be stable in the gap.", "Counting from the valence-band top, the study from r²SCAN's energies, in HSE06's gap of 1.7 eV, has (+1/0) at 0.09 eV. That puts (+1/0) 1.63 eV below HSE06's conduction-band bottom. That study's energy at a charge of +1 isn't plain r²SCAN's, whose self-interaction tends to spread a carrier. The trapped hole's energy is taken from its orbital, as calculated in the same structure without that carrier.", "At a charge of 0, it has 6 S at 2.63 Å, where Y had 6 S at 2.71 Å. At a charge of +3, with one unpaired electron and 58% of the atoms' spin on one S, it has 4 S at 2.39 to 2.49 Å, where Y had 6 S at 2.71 Å (of which 2 S are now 3.43 to 3.69 Å away), and lies 1.0 Å off the site, and one S atom has moved 2.4 Å off its site, and two S have formed a bond of 2.10 Å."], "on_the_method": {"known_error": "This sort of defect wasn't checked systematically, but donors' levels deeper than 0.1 eV were 0.4 eV from measured ones on average, and anion vacancies' 0.2 eV."}}, "run_times": {"this_property": ["Our DFT code, r²SCAN DFPT permittivity and Born charges with their ground state (14 atoms, 4×4×4 k-mesh, 5×5×5 k-mesh for the density and further k-points of its own for the field's response): 59 s on 16 vCPUs (AMD EPYC).", "Our DFT code, RPA@r²SCAN dielectric matrix at one q-point with its ground state (14 atoms, 1 k-point, 1,366 empty bands, 150 eV screening cutoff): 19 s on 16 vCPUs (Intel Xeon).", "Our DFT code, DD-RSH-CAM single point (14 atoms, 48 k-points): 1.8 min on 16 vCPUs (Intel Xeon).", "Our DFT code, r²SCAN single point (14 atoms, 3×3×3 k-mesh): 11 s on 4 vCPUs (Intel Xeon).", "Our DFT code, HSE06 single point (14 atoms, 48 k-points): 53 s on 16 vCPUs (Intel Xeon).", "Our DFT code, r²SCAN single point with band energies (14 atoms, 4×4×4 k-mesh, bands at 4 k-points): 18 s on 4 vCPUs (Intel Xeon).", "Our DFT code, r²SCAN DFPT Γ-point phonons, permittivity and Born charges with their ground state (14 atoms, 4×4×4 k-mesh, 5×5×5 k-mesh for the density and further k-points of its own for the field's response): 68 s on 16 vCPUs (AMD EPYC).", "pydefect, finite-size charge corrections, 29 runs: 2 to 3 s each on 4 vCPUs, summing to 64 s.", "Its runs, timed or not, include those on the perfect crystal, and the semilocal search for the defect's structures."]}}